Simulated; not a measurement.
{"material": "amorphous MgZrO₃ on Ge", "family": "amorphous insulators on silicon, germanium and other cubic channels", "design": {"channel": "Ge", "host": "Mg", "guest": "Zr", "share": 0.5, "nitrogen": 0}, "what": "one cell of amorphous MgZrO₃", "formula": "Mg22Zr22O66", "method": "Quenched from the melt with the learned potential PET-MAD, which also gave the vibrations, and relaxed with its cell in r²SCAN (our DFT code). The gap with vibrations is from one snapshot, so its difference from the gap at rest is noisy. A gap is at Γ. It passes over one filled level for every 20 anions, and up to as many empty ones that are spread over fewer than ten atoms. The optical permittivity is from r²SCAN in VASP.", "check_against_measurements": {"summary": "This method failed its check, against internal photoemission from one group on 12 channels and photoemission from seven groups on silicon. Between channels, a change in the insulator's conduction edge over the channel's valence edge was 0.68 eV off (root mean square), where 0.5 was allowed and predicting no change gives 0.70. A change of insulator was 0.69 eV off for electrons, against 0.64, and 0.87 for holes, against 0.92. Without silica, both were about twice as far off as predicting no change. Against internal photoemission, the conduction edges of insulators other than silica lay 0.5 eV too low on silicon, on average, and 0.5 eV too high on germanium. Barriers for holes were 0.7 eV too high on average, and Al₂O₃'s and HfO₂'s on silicon 0.9 to 2.3 eV too high. Nine of the alloy channels weren't compared, SiGe among them. The channel's gap, which the barrier for electrons subtracts, is unchecked, as are the density, the permittivity and the bonds.", "properties": {}}, "caveats": ["By our own rule, a cell is partly crystallised if its cations' strongest Bragg peak is over half a perfect crystal's. Glassy ones have 0.15 to 0.4 of it, and some lie between.", "The hybrid's gaps of these glasses can miss those of real films by about 2 eV either way. Silica's is 9.9 eV against a measured 8.9 (Afanas'ev and Stesmans, 2000)."], "quench_ps": 14.7, "partly_crystallised": false, "density_g_cm3": 4.334, "optical_permittivity_zz": 3.765, "gap_ev": {"r2scan": 4.404, "hse06": 5.459, "dielectric_dependent_pbe0": 6.359, "dielectric_dependent_pbe0_with_vibrations": 5.89}, "cations": {"Mg": {"anions_around": 4.727, "median_bond_angstrom": 2.017}, "Zr": {"anions_around": 6.227, "median_bond_angstrom": 2.123}}, "largest_force_left_ev_angstrom": 0.025, "structure_from_learned_potential": {"lattice_angstrom": [[11.141, 0.0, 0.0], [0.0, 11.141, 0.0], [0.0, 0.0, 11.141]], "sites_fractional": [["Mg", 0.5064, 0.1998, 0.4633], ["O", 0.4793, 0.7417, 0.2874], ["O", 0.3425, 0.5595, 0.2091], ["Mg", 0.3434, 0.2101, 0.687], ["O", 0.1494, 0.964, 0.7486], ["O", 0.9848, 0.6911, 0.172], ["O", 0.1881, 0.1878, 0.7785], ["Zr", 0.4487, 0.4093, 0.2674], ["O", 0.1404, 0.6515, 0.3564], ["O", 0.1385, 0.3462, 0.3619], ["O", 0.0153, 0.287, 0.6534], ["O", 0.1128, 0.9999, 0.2849], ["O", 0.4983, 0.3006, 0.612], ["O", 0.2943, 0.0659, 0.9889], ["Zr", 0.75, 0.3404, 0.2808], ["Mg", 0.9965, 0.3284, 0.4767], ["Zr", 0.9901, 0.5284, 0.9781], ["O", 0.5009, 0.0303, 0.5119], ["Mg", 0.8534, 0.7544, 0.8311], ["Zr", 0.4764, 0.9153, 0.3688], ["O", 0.6831, 0.1118, 0.6508], ["Mg", 0.6053, 0.6478, 0.3721], ["Mg", 0.1253, 0.0534, 0.8976], ["O", 0.9809, 0.7498, 0.6857], ["Zr", 0.9215, 0.8637, 0.5586], ["O", 0.2794, 0.3677, 0.9182], ["O", 0.752, 0.7043, 0.2871], ["O", 0.8521, 0.4921, 0.2578], ["O", 0.087, 0.9493, 0.0423], ["Zr", 0.621, 0.258, 0.7543], ["Zr", 0.1562, 0.3692, 0.7918], ["O", 0.4342, 0.8396, 0.9744], ["O", 0.2168, 0.1974, 0.1796], ["O", 0.7659, 0.8655, 0.6739], ["Mg", 0.8062, 0.1343, 0.5312], ["Mg", 0.7172, 0.4835, 0.8538], ["O", 0.0551, 0.1531, 0.4512], ["Zr", 0.681, 0.6799, 0.6205], ["O", 0.5662, 0.7592, 0.7358], ["O", 0.9612, 0.22, 0.1839], ["O", 0.1014, 0.4842, 0.1059], ["Zr", 0.4196, 0.7022, 0.1052], ["Mg", 0.1098, 0.7114, 0.7926], ["O", 0.2682, 0.387, 0.6472], ["O", 0.3506, 0.5308, 0.4526], ["Mg", 0.1747, 0.4964, 0.4464], ["Mg", 0.77, 0.8764, 0.3176], ["Zr", 0.5862, 0.9386, 0.6508], ["Zr", 0.9344, 0.6317, 0.3553], ["O", 0.3709, 0.2816, 0.3831], ["Mg", 0.316, 0.2401, 0.0368], ["O", 0.594, 0.2869, 0.3446], ["O", 0.5635, 0.6087, 0.0487], ["Zr", 0.7283, 0.6086, 0.1291], ["Mg", 0.682, 0.0583, 0.152], ["Mg", 0.0963, 0.333, 0.1915], ["O", 0.8116, 0.4969, 0.0045], ["Mg", 0.3258, 0.6774, 0.3598], ["O", 0.462, 0.1693, 0.812], ["O", 0.7342, 0.2367, 0.1329], ["O", 0.7805, 0.7454, 0.0314], ["O", 0.8329, 0.6776, 0.517], ["O", 0.5482, 0.0951, 0.0485], ["O", 0.0079, 0.7093, 0.9351], ["O", 0.6002, 0.813, 0.4997], ["O", 0.7454, 0.1937, 0.8864], ["O", 0.351, 0.0277, 0.2921], ["O", 0.9993, 0.5083, 0.4932], ["O", 0.3359, 0.6286, 0.959], ["O", 0.9544, 0.8139, 0.3809], ["O", 0.8775, 0.9072, 0.9063], ["O", 0.6116, 0.4981, 0.2622], ["Zr", 0.408, 0.7291, 0.818], ["O", 0.2622, 0.7407, 0.7135], ["Zr", 0.2647, 0.904, 0.6206], ["Zr", 0.4694, 0.0167, 0.914], ["Zr", 0.2346, 0.9816, 0.1439], ["O", 0.3099, 0.8307, 0.4542], ["O", 0.618, 0.9589, 0.2755], ["Zr", 0.9509, 0.0847, 0.3024], ["Zr", 0.9387, 0.8376, 0.0686], ["O", 0.585, 0.5585, 0.5301], ["O", 0.413, 0.9274, 0.7333], ["O", 0.9931, 0.3525, 0.9184], ["O", 0.785, 0.611, 0.7564], ["O", 0.8325, 0.0027, 0.4249], ["O", 0.7603, 0.3686, 0.7195], ["O", 0.9135, 0.0434, 0.6454], ["Mg", 0.8993, 0.283, 0.7854], ["Mg", 0.597, 0.2634, 0.0245], ["O", 0.6289, 0.9779, 0.8332], ["O", 0.2592, 0.7988, 0.1773], ["Zr", 0.4299, 0.4715, 0.6023], ["O", 0.2645, 0.1028, 0.5595], ["Mg", 0.9384, 0.5768, 0.648], ["O", 0.4449, 0.5526, 0.7607], ["Mg", 0.1344, 0.8415, 0.377], ["Mg", 0.8891, 0.2217, 0.018], ["Zr", 0.0874, 0.1099, 0.6384], ["Mg", 0.1609, 0.6337, 0.1783], ["O", 0.9595, 0.1274, 0.8698], ["O", 0.4507, 0.3388, 0.106], ["O", 0.0963, 0.9233, 0.5343], ["O", 0.5794, 0.3809, 0.8916], ["Mg", 0.4267, 0.4693, 0.9351], ["O", 0.8518, 0.9733, 0.1788], ["O", 0.8448, 0.2551, 0.4097], ["Zr", 0.2293, 0.1732, 0.3662], ["Zr", 0.8107, 0.0312, 0.8061], ["O", 0.0631, 0.5341, 0.7893]]}, "structure_after_r2scan": {"lattice_angstrom": [[11.218, 0.179, 0.058], [0.179, 11.09, 0.172], [0.058, 0.172, 11.084]], "sites_fractional": [["Mg", 0.501, 0.2058, 0.4632], ["O", 0.4817, 0.7422, 0.2893], ["O", 0.3466, 0.5681, 0.2002], ["Mg", 0.3558, 0.1577, 0.6944], ["O", 0.1537, 0.961, 0.7495], ["O", 0.9897, 0.7085, 0.1914], ["O", 0.1972, 0.1904, 0.7662], ["Zr", 0.4429, 0.4125, 0.2709], ["O", 0.146, 0.6489, 0.358], ["O", 0.1347, 0.3474, 0.3692], ["O", 0.0168, 0.2927, 0.6511], ["O", 0.1147, 0.9897, 0.2874], ["O", 0.4846, 0.2915, 0.6201], ["O", 0.295, 0.0743, 0.9922], ["Zr", 0.7476, 0.345, 0.2851], ["Mg", 0.9875, 0.3343, 0.477], ["Zr", 0.9887, 0.53, 0.972], ["O", 0.5059, 0.0364, 0.5034], ["Mg", 0.825, 0.7556, 0.827], ["Zr", 0.4824, 0.916, 0.3662], ["O", 0.6816, 0.1151, 0.6523], ["Mg", 0.6088, 0.64, 0.3598], ["Mg", 0.1369, 0.0591, 0.8927], ["O", 0.9712, 0.7519, 0.7043], ["Zr", 0.919, 0.8608, 0.5649], ["O", 0.2642, 0.3706, 0.9084], ["O", 0.7566, 0.7037, 0.2823], ["O", 0.8587, 0.4917, 0.2695], ["O", 0.0907, 0.9607, 0.0389], ["Zr", 0.6202, 0.2547, 0.7646], ["Zr", 0.1512, 0.3713, 0.7741], ["O", 0.4199, 0.8387, 0.9634], ["O", 0.1919, 0.1958, 0.1816], ["O", 0.7627, 0.8663, 0.6796], ["Mg", 0.7987, 0.1376, 0.5237], ["Mg", 0.7149, 0.4765, 0.8638], ["O", 0.0418, 0.1502, 0.4464], ["Zr", 0.6709, 0.6753, 0.6168], ["O", 0.5597, 0.7671, 0.7337], ["O", 0.9344, 0.2369, 0.199], ["O", 0.0899, 0.4853, 0.1086], ["Zr", 0.4319, 0.7073, 0.107], ["Mg", 0.1139, 0.719, 0.7969], ["O", 0.2496, 0.4362, 0.6293], ["O", 0.3658, 0.5164, 0.4288], ["Mg", 0.1799, 0.4919, 0.459], ["Mg", 0.7788, 0.8742, 0.3137], ["Zr", 0.5863, 0.9448, 0.6495], ["Zr", 0.9387, 0.6317, 0.3613], ["O", 0.3642, 0.2739, 0.3738], ["Mg", 0.2924, 0.2484, 0.0408], ["O", 0.5863, 0.309, 0.3568], ["O", 0.6032, 0.672, 0.0527], ["Zr", 0.7475, 0.6041, 0.1294], ["Mg", 0.6937, 0.0515, 0.146], ["Mg", 0.0763, 0.3387, 0.2037], ["O", 0.8083, 0.4556, 0.0212], ["Mg", 0.3259, 0.6769, 0.3519], ["O", 0.4621, 0.1814, 0.8336], ["O", 0.7142, 0.2333, 0.1446], ["O", 0.8562, 0.6779, 0.9945], ["O", 0.829, 0.679, 0.5246], ["O", 0.5499, 0.0822, 0.0549], ["O", 0.0854, 0.7052, 0.9707], ["O", 0.6014, 0.8176, 0.5021], ["O", 0.7616, 0.1866, 0.8884], ["O", 0.3518, 0.0274, 0.287], ["O", 0.001, 0.5141, 0.5008], ["O", 0.3778, 0.61, 0.9652], ["O", 0.9497, 0.8159, 0.3904], ["O", 0.8658, 0.8982, 0.9142], ["O", 0.6152, 0.5001, 0.2397], ["Zr", 0.4129, 0.716, 0.8208], ["O", 0.2701, 0.7419, 0.7192], ["Zr", 0.2661, 0.904, 0.6151], ["Zr", 0.4708, 0.0159, 0.9198], ["Zr", 0.2374, 0.9829, 0.1466], ["O", 0.3129, 0.8269, 0.4537], ["O", 0.623, 0.9512, 0.27], ["Zr", 0.9527, 0.0765, 0.293], ["Zr", 0.9684, 0.8318, 0.0561], ["O", 0.5832, 0.5583, 0.5224], ["O", 0.4101, 0.967, 0.7212], ["O", 0.9909, 0.3491, 0.914], ["O", 0.773, 0.6065, 0.7588], ["O", 0.8265, 0.0151, 0.4087], ["O", 0.7519, 0.3659, 0.7266], ["O", 0.9059, 0.0376, 0.6308], ["Mg", 0.8993, 0.2794, 0.7847], ["Mg", 0.5724, 0.2569, 0.0445], ["O", 0.6281, 0.982, 0.8335], ["O", 0.2681, 0.8011, 0.1727], ["Zr", 0.4286, 0.4659, 0.595], ["O", 0.2553, 0.0962, 0.5523], ["Mg", 0.9336, 0.5812, 0.6543], ["O", 0.4564, 0.5435, 0.7511], ["Mg", 0.1313, 0.8332, 0.382], ["Mg", 0.8558, 0.2733, 0.0329], ["Zr", 0.0769, 0.1068, 0.643], ["Mg", 0.1616, 0.6387, 0.1617], ["O", 0.9765, 0.1146, 0.8218], ["O", 0.4276, 0.3382, 0.1082], ["O", 0.0957, 0.9094, 0.541], ["O", 0.581, 0.3743, 0.9063], ["Mg", 0.4177, 0.4456, 0.9242], ["O", 0.8615, 0.965, 0.1715], ["O", 0.8264, 0.2828, 0.433], ["Zr", 0.2214, 0.1715, 0.3682], ["Zr", 0.8151, 0.0287, 0.8014], ["O", 0.055, 0.5412, 0.7921]]}, "run_times": ["r²SCAN and HSE06 on the channel's crystal in our DFT code (8 atoms): 44 s on 16 vCPUs (Intel Xeon).", "melt, quench and vibrations of the glass with PET-MAD, 6 runs (110 atoms): 1,913 to 2,056 s each on 4 vCPUs (AMD EPYC).", "r²SCAN relaxation of the glass in our DFT code, 6 runs (110 atoms): 125 to 583 s each on 16 vCPUs (AMD EPYC).", "levels of the glass in our DFT code, once with HSE06 and twice with dielectric-dependent PBE0, 6 runs (110 atoms): 225 to 669 s each on 16 vCPUs (AMD EPYC).", "melt and quench of the insulator on the channel with PET-MAD, 10 runs (239 atoms): 632 to 1,253 s each on 16 vCPUs (AMD EPYC, Intel Xeon).", "r²SCAN relaxation of the stack in our DFT code, 10 runs (239 atoms): 244 to 863 s each on 16 vCPUs (AMD EPYC, Intel Xeon)."]}